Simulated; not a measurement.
{"title": "Selective deposition: a molecule's loss from a full layer of SiMe₃(NMe₂) [(dimethylamino)trimethylsilane] on amorphous MoO₃ with 4.1 OH per nm² (a model of molybdenum's native oxide), by H₂ [hydrogen]", "notation": "A star marks what is bound to the surface. Where an atom or a bond is called the face's, it may be the layer's.", "scope": "Only a few sorts of loss were searched, and “the by-product” is whatever leaves the layer. No other isomer of what leaves was searched.", "series": [{"series": "Selective deposition: a molecule's loss from a layer of SiMe₃(NMe₂) [(dimethylamino)trimethylsilane] on each surface, by H₂ [hydrogen]", "what_changes": "the surface"}, {"series": "Selective deposition: a molecule's loss from a layer of each inhibitor on amorphous MoO₃ with 4.1 OH per nm² (a model of molybdenum's native oxide), by H₂ [hydrogen]", "what_changes": "the inhibitor"}, {"series": "Selective deposition: a molecule's loss from a layer of SiMe₃(NMe₂) [(dimethylamino)trimethylsilane] on amorphous MoO₃ with 4.1 OH per nm² (a model of molybdenum's native oxide), by each co-reactant", "what_changes": "the co-reactant"}], "method": {"slab": "The slab is a free film of fixed area, which a learned potential quenched from the melt, gave three split water molecules on top, and annealed. r²SCAN+rVV10 then relaxed it, and found no lower form in three anneals of 2 ps from 600 K. Its lower part is held, and its back is bare. It carries a layer of SiC₃H₉ from SiMe₃(NMe₂), held by Si–O bonds, in place of some of the face's H (SiMe₃(NMe₂) + H* → SiC₃H₉* + C₂H₇N), with 4 in the cell, or 2.7 per nm². Learned potentials proposed that packing, and it's full by our own criterion. For each sort of loss up to three molecules were tried, from the half that the potential finds better held (or the nearest pairs, for a disulfide), and the easiest is given. A weaker one may go sooner, and the last ones later. For this record DFT relaxed all but the 43 held atoms of the slab's 153 (Mo₂₄Si₄C₁₂H₃₈O₇₅), in a periodic cell of 13.00 by 13.00 Å at 120° (1.46 nm²) that is 30 Å high.", "dft": "Plane-wave PAW DFT, with a cutoff of 540 eV (around which the plane waves fade out), the Γ point alone, Gaussian smearing of 0.01 eV and a dipole correction. Each gas is one molecule in a box, at the same cutoff. Structures were converged on r²SCAN+rVV10's own forces, to 0.03 eV/Å unless a doubt says otherwise, by our optimiser, in which a learned potential only chooses the next point. Each energy is then a single point with a search for lower electronic states, magnetic ones included. The values in HSE06-D3(BJ), optB88-vdW, rev-vdW-DF2 and ωB97M-V are such single points on r²SCAN+rVV10's structures, and not those methods' own minima or saddles. ωB97M-V was run only where r²SCAN+rVV10 gives the slab a gap of over 1.2 eV in all the states concerned.", "search_for_poses": "The bound state is the lowest unreacted one that the searches for reactions met, so only places near the reacting sites were tried.", "search_for_reactions": "The sorts of reaction were chosen by rule, from the molecule's groups and the face's sites. Each was searched with the potential PET-MAD (PET-MAD-S 1.6, learned from r²SCAN without spin), with D3(BJ) added, from many docked starts at a few sites of each kind, by climbing from half-made bonds and by driving them. DFT followed the likeliest paths of the likeliest sorts, going by their tops and by how firmly their products are held. A product is its own path's unless its outcome says otherwise, and a lower one may lie at another site. A saddle has a negative curvature in DFT, and was followed down on both sides. No barrier was searched for between the gas, the bound state and a path's own start. A lower path, or another reaction altogether, may exist.", "warnings": "The optimiser's points go through the program's interface for dynamics, which can warn of a trajectory's energy whenever the search jumps to an unrelated structure. A real change of electronic state at a given structure shows against its single point, and is then listed as a doubt.", "states": "All of these are r²SCAN+rVV10's, unless a key names another method. An atom's number is its place in the cell, and a bonded neighbour is any atom within about 1.3 times the sum of the covalent radii, which at a saddle can be a mere contact. Energies count from the surface before the step, with any arriving gas far away. An imaginary wavenumber is from DFT's curvature along a direction that the optimiser's model gave, so its size is a lower limit. A slab's gap and edges are those of the whole thin slab at its k-points, surface states and underside included, so they aren't the material's own. Where a molecule has no bound empty level, its LUMO is a state of its box. The dipole is the whole cell's, and is positive where its positive end is on top. Lists of vibrations hold the other atoms still, and so can give a smaller imaginary one. Positions are those of the molecule and the atoms that hold it, with the vacuum along +z."}, "known_errors": ["This method's transition states missed our check against measurements: r²SCAN+rVV10 put 18 of 19, mostly of small molecules on silicon and metals, lower against the gas than experiments do, and was off by 0.38 eV on average (76% of their mean size, or 3.7 decades in a rate at 250 °C), and rev-vdW-DF2 by 0.30 eV (59%). A second check judged r²SCAN+rVV10's mean errors by pass marks that we fixed beforehand. Its measurements are mostly of small molecules, and its desorptions mostly of weakly bound ones, near 200 K. The 55 free-energy barriers to desorption from metals were 22% off, mostly too high, which passes, but is no better than guessing one value for all (rev-vdW-DF2 was 30% off, mostly too low, and misses). Without Au and Ag r²SCAN+rVV10's error is 32%, which would miss. The 31 on bare oxides and graphite were 18% off, which passes (rev-vdW-DF2 was 29% off, and misses). The 20 prefactors of desorption were 1.5 decades off, mostly too high, which only just passes, but is no better than guessing one value for all. The 16 free-energy barriers to a first reaction on metals were 26% off, mostly too low, which misses (rev-vdW-DF2 was 26% off, mostly too low, and misses). The 14 free-energy barriers to a layer's decomposition on metals were 51% off, mostly too high, which misses, and is no better than guessing one value for all (rev-vdW-DF2 was 50% off, and misses). The worst was four times too high, in a perfect layer that left its fragments no free site, and 3 more layers gave no value. The 10 chances that a precursor reacts at a collision were 4.2 decades off, too high in 8, which misses, and is no better than guessing one value for all (rev-vdW-DF2 was 4.0 decades off, too high in 8, and misses). About half of those references are our estimates from the dose that saturates a face, whereas the calculation is for its best site. The 12 chances that H₂ or CH₄ reacts at a collision with a metal were 1.6 decades off, too high in 12, which passes (rev-vdW-DF2 was 1.0 decades off, too high in 10, and passes). The 43 full layers' densities were 27% off, which misses. On metals the outcome was right for 42 of 43 molecules that react on heating, and 18 of 27 that leave whole, which misses. Another 5 of its slowest cases hadn't ended. No rate was checked for a precursor of Mo, Ru or Hf, on a native oxide, or for any precursor on a layer.", "Outside the rates, energies are electronic ones, extrapolated to no smearing, with no zero-point, thermal or entropy terms and no spin–orbit coupling. They hold for this slab and coverage, and the slab's size wasn't varied for this case.", "The layer is one small, perfect patch, and its neighbours' rearranging adds noise to every energy. A molecule beside a gap, a step or an earlier loss may go much sooner. One that has made further bonds to the face or to its neighbours, which this layer leaves out, may go much later.", "These are calculated steps on ideal slabs, and no forecast of whether or where a film grows, even where the methods agree. A rule that we built on such steps called 22 of 50 published cases of selective deposition rightly (44%), where always saying “no selectivity” gets 25."], "doubts": ["This is one patch of 1.5 nm² of one glass, whose sites differ from each other and from other patches'. It has a hollow about 5 Å deep. All of its Mo is Mo(VI), where a real native oxide has lower oxides and the metal beneath it, which can take or give electrons.", "Some of these results are doubtful; see the notes after them."], "binding": {"value": {"quantity": "adsorption energy, which is negative where it binds. With its sign turned it's the barrier to desorption, if none lies in the way of adsorption", "eV": {"r²SCAN+rVV10": -0.01, "HSE06-D3(BJ)": 0.0, "optB88-vdW": -0.03, "rev-vdW-DF2": 0.03}, "agreement": "The slab's 4 methods with dispersion lie on both sides of zero, and span 0.06 eV."}, "held_by": "no bond or hydrogen bond, going by distances", "shortest_distances_Å": {"its H to the face's O": 2.56}, "states": {"the surface alone": {"bonded_neighbours_Å": {"O99": "Si115 1.68, Mo57 2.10, Mo17 2.21", "Si115": "O99 1.68, C124 1.86, C120 1.86, C116 1.87"}, "bader_charges_e": {"O99": -1.45, "Si115": 3.04}, "gap_eV": {"r²SCAN+rVV10": 2.3, "HSE06-D3(BJ)": 3.19}, "band_edges_from_the_vacuum_eV": {"r²SCAN+rVV10": {"highest_filled": -6.7, "lowest_empty": -4.41}, "HSE06-D3(BJ)": {"highest_filled": -7.37, "lowest_empty": -4.19}}, "dipole_e_Å": 1.48}, "the free molecule": {"bonded_neighbours_Å": {"H154": "H155 0.74", "H155": "H154 0.74"}, "bader_charges_e": {"H154": 0.0, "H155": 0.0}, "homo_lumo_gap_eV": {"r²SCAN+rVV10": 10.91, "HSE06-D3(BJ)": 11.49}}, "the bound molecule": {"bonded_neighbours_Å": {"O99": "Si115 1.68, Mo57 2.09, Mo17 2.24", "Si115": "O99 1.68, C124 1.86, C120 1.86, C116 1.87", "H154": "H155 0.74", "H155": "H154 0.74"}, "bader_charges_e": {"O99": -1.44, "Si115": 3.04, "H154": -0.03, "H155": 0.03, "sum over the atoms from the gas": 0.0}, "gap_eV": {"r²SCAN+rVV10": 2.26, "HSE06-D3(BJ)": 3.14}, "dipole_e_Å": 1.4}}, "vibrations": {"method": "r²SCAN+rVV10, harmonic, with imaginary wavenumbers written as negative", "moving_atoms": "H2", "zero_point_energy_less_the_reactants_eV": 0.08, "wavenumbers_per_cm": [4391, 323, 273, 252, 237, 182]}, "positions_Å": "Mo17 -2.47 8.38 16.03; Mo57 -4.31 10.88 16.37; O99 -3.94 9.17 17.52; Si115 -4.79 8.47 18.79; C116 -5.66 9.85 19.70; C120 -5.99 7.16 18.23; C124 -3.58 7.69 19.96; H154 -1.87 10.55 19.64; H155 -2.21 10.26 19.05"}, "notes_on_the_binding": ["HSE06-D3(BJ)'s values are less sure, since the program warned of the surface alone and the bound molecule (dispersion reference change)."], "reactions": [{"sort": "the group's replacement by the co-reactant", "equation": "C₃H₉OSi* + H₂ → C₃H₁₀OSi + H*", "reacting_bonds": {"where_the_path's_search_began": "at a Mo atom bonded to six O, for the first molecule that was tried", "bonds_to_form": ["H155–O99", "H154–Mo57"], "bonds_to_break": ["H154–H155"], "bonds_free_to_break_or_stay": ["O99–Mo17", "O99–Mo57"]}, "outcome": "One saddle was found on the path.", "doubts": ["Some of these results are doubtful; see the notes after them."], "values": [{"quantity": "barrier, from the bound molecule to the highest saddle", "eV": {"r²SCAN+rVV10": 1.32, "HSE06-D3(BJ)": 1.04, "optB88-vdW": 1.31, "rev-vdW-DF2": 1.24}, "agreement": "The slab's 4 methods with dispersion span 0.28 eV, or 21% of r²SCAN+rVV10's value."}, {"quantity": "energy of the highest saddle, from the reactants apart", "eV": {"r²SCAN+rVV10": 1.31, "HSE06-D3(BJ)": 1.04, "optB88-vdW": 1.28, "rev-vdW-DF2": 1.26, "ωB97M-V": 1.42}, "agreement": "The slab's 5 methods with dispersion agree on the sign, and span 0.38 eV, or 29% of r²SCAN+rVV10's value."}, {"quantity": "reaction energy with all the products on the surface, from the reactants apart", "eV": {"r²SCAN+rVV10": 0.82, "HSE06-D3(BJ)": 0.25, "optB88-vdW": 0.82, "rev-vdW-DF2": 0.83, "ωB97M-V": 0.61}, "agreement": "The slab's 5 methods with dispersion agree on the sign, and span 0.58 eV, or 71% of r²SCAN+rVV10's value."}, {"quantity": "reaction energy with the by-product in the gas, from the reactants apart", "eV": {"r²SCAN+rVV10": 1.48, "HSE06-D3(BJ)": 0.96, "optB88-vdW": 1.63, "rev-vdW-DF2": 1.36, "ωB97M-V": 1.3}, "agreement": "The slab's 5 methods with dispersion agree on the sign, and span 0.67 eV, or 45% of r²SCAN+rVV10's value."}, {"quantity": "desorption energy of the by-product, which includes the surface's relaxation afterwards, with no barrier searched for", "eV": {"r²SCAN+rVV10": 0.66, "HSE06-D3(BJ)": 0.71, "optB88-vdW": 0.81, "rev-vdW-DF2": 0.53, "ωB97M-V": 0.68}, "agreement": "The slab's 5 methods with dispersion agree on the sign, and span 0.28 eV, or 42% of r²SCAN+rVV10's value."}], "notes": ["HSE06-D3(BJ)'s values are less sure, since the program warned of the surface before the step, the saddle, the path's end, the adsorbed complex and the surface after the step (dispersion reference change)."], "states": [{"state": "the path's start", "is": "a minimum", "energy_eV": 0.54, "lengths_Å": {"H155–O99": 3.98, "H154–Mo57": 3.95, "H154–H155": 0.74, "O99–Mo17": 1.95, "O99–Mo57": 3.38}, "other_bonds_since_the_reactants": "O20–Mo57 and O26–Mo41 parted"}, {"state": "the saddle", "is": "a saddle", "energy_eV": 1.31, "lengths_Å": {"H155–O99": 1.29, "H154–Mo57": 1.98, "H154–H155": 0.94, "O99–Mo17": 2.19, "O99–Mo57": 3.06}, "angles_deg": {"H154–H155–O99": 176, "Mo17–O99–H155": 108, "Mo57–O99–H155": 42, "H155–H154–Mo57": 95, "O99–Mo57–H154": 47}, "imaginary_wavenumber_per_cm": 708, "bonded_neighbours_Å": {"Mo17": "O26 1.71, O100 1.78, O14 1.81, O79 2.07, O20 2.16, O99 2.19", "Mo57": "O7 1.77, O71 1.78, O79 1.80, O10 1.81, H154 1.98", "O99": "Si115 1.67, Mo17 2.19", "H154": "H155 0.94, Mo57 1.98", "H155": "H154 0.94"}, "bader_charges_e": {"Mo17": 2.87, "Mo57": 2.77, "O99": -1.44, "H154": -0.39, "H155": 0.4}, "gap_eV": {"r²SCAN+rVV10": 1.89, "HSE06-D3(BJ)": 2.75}, "dipole_e_Å": 1.38, "other_bonds_since_the_reactants": "O20–Mo57 parted"}, {"state": "the path's end", "is": "a minimum", "energy_eV": 0.82, "lengths_Å": {"H155–O99": 0.96, "H154–Mo57": 1.73, "H154–H155": 2.06, "O99–Mo17": 2.77, "O99–Mo57": 3.48}, "bonded_neighbours_Å": {"Mo17": "O26 1.71, O100 1.79, O14 1.81, O79 1.85, O20 2.22", "Mo57": "H154 1.73, O7 1.74, O71 1.78, O10 1.85, O79 1.93", "O99": "H155 0.96, Si115 1.68", "H154": "Mo57 1.73", "H155": "O99 0.96"}, "bader_charges_e": {"Mo17": 2.84, "Mo57": 2.64, "O99": -1.43, "H154": -0.32, "H155": 0.58}, "gap_eV": {"r²SCAN+rVV10": 2.24, "HSE06-D3(BJ)": 3.14}, "dipole_e_Å": 1.45, "other_bonds_since_the_reactants": "O20–Mo57 parted"}, {"state": "the surface after the step", "is": "a minimum", "lengths_Å": {"H154–Mo57": 1.7}, "bonded_neighbours_Å": {"Mo17": "O26 1.72, O100 1.76, O14 1.82, O79 1.83, O20 2.22", "Mo57": "H154 1.70, O7 1.75, O71 1.77, O10 1.85, O79 1.95", "H154": "Mo57 1.70"}, "bader_charges_e": {"Mo17": 2.82, "Mo57": 2.62, "H154": -0.26}, "gap_eV": {"r²SCAN+rVV10": 2.16, "HSE06-D3(BJ)": 3.06}, "band_edges_from_the_vacuum_eV": {"r²SCAN+rVV10": {"highest_filled": -6.8, "lowest_empty": -4.64}, "HSE06-D3(BJ)": {"highest_filled": -7.47, "lowest_empty": -4.41}}, "dipole_e_Å": 1.32, "other_bonds_since_the_reactants": "O20–Mo57 parted"}, {"state": "the leaving gas", "is": "a molecule of SiC₃H₁₀O", "lengths_Å": {"H155–O99": 0.96}, "bonded_neighbours_Å": {"O99": "H155 0.96, Si115 1.66", "H155": "O99 0.96"}, "bader_charges_e": {"O99": -1.43, "H155": 0.58}, "homo_lumo_gap_eV": {"r²SCAN+rVV10": 6.58, "HSE06-D3(BJ)": 6.97}}], "vibrations_at_its_top": {"method": "r²SCAN+rVV10, harmonic, with imaginary wavenumbers written as negative", "moving_atoms": "C3H11OSi", "zero_point_energy_less_the_reactants_eV": 0.12, "wavenumbers_per_cm": [3136, 3128, 3120, 3098, 3092, 3084, 3018, 3016, 3012, 1954, 1566, 1461, 1453, 1449, 1443, 1438, 1435, 1285, 1268, 1261, 1258, 1107, 881, 858, 853, 804, 771, 755, 688, 681, 673, 634, 630, 392, 315, 304, 246, 230, 191, 189, 171, 166, 130, 120, 98, 89, 70, -623]}, "positions_Å": {"the saddle": "O7 -5.93 10.70 16.70; O10 -4.10 12.93 17.36; O14 -1.40 8.17 17.28; Mo17 -2.73 8.29 16.07; O20 -4.39 8.92 14.84; O26 -1.85 8.23 14.60; Mo57 -4.31 11.37 16.47; O71 -4.43 12.05 14.82; O79 -2.85 10.35 16.24; O99 -4.08 8.61 17.76; O100 -3.42 6.65 16.07; Si115 -4.91 7.89 19.02; C116 -5.89 9.24 19.87; H117 -5.24 9.98 20.36; H118 -6.54 9.77 19.17; H119 -6.52 8.80 20.65; C120 -6.09 6.57 18.45; H121 -6.80 6.36 19.26; H122 -5.59 5.64 18.20; H123 -6.68 6.89 17.58; C124 -3.71 7.21 20.27; H125 -3.11 6.40 19.85; H126 -4.25 6.81 21.13; H127 -3.04 7.99 20.63; H154 -4.00 10.76 18.32; H155 -4.01 9.84 18.11", "the surface after the step": "O7 -5.93 10.64 17.02; O10 -4.66 13.15 17.35; O14 -1.21 8.26 17.13; Mo17 -2.55 8.33 15.90; O20 -4.17 8.77 14.45; O26 -1.69 8.18 14.41; Mo57 -4.43 11.45 16.66; O71 -4.17 11.92 14.97; O79 -3.24 9.92 16.49; O100 -3.54 6.93 16.29; H154 -3.31 11.49 17.94"}, "notes_on_the_results": {"doubts": ["The path's start lies 0.54 eV above the reactants apart. No path up to it was converged, so a higher saddle may lie there."]}}, {"sort": "the group's removal with the co-reactant", "equation": "C₃H₉Si* + H₂ → C₃H₁₀Si + H*", "reacting_bonds": {"where_the_path's_search_began": "with its hydrogen going to an O atom bonded to two Mo and one Si, for the first molecule that was tried", "bonds_to_form": ["Si115–H154", "H155–O99"], "bonds_to_break": ["H154–H155", "Si115–O99"]}, "outcome": "One saddle was found on the path. The energy with all the products on the surface is that of intermediate 2, which lies below the path's end. The by-product was then taken away and the rest relaxed by DFT, with no saddle for its leaving searched for.", "values": [{"quantity": "barrier, from the bound molecule to the highest saddle", "eV": {"r²SCAN+rVV10": 2.38, "HSE06-D3(BJ)": 2.36, "optB88-vdW": 2.4, "rev-vdW-DF2": 2.28}, "agreement": "The slab's 4 methods with dispersion span 0.12 eV, or 5% of r²SCAN+rVV10's value."}, {"quantity": "energy of the highest saddle, from the reactants apart", "eV": {"r²SCAN+rVV10": 2.38, "HSE06-D3(BJ)": 2.36, "optB88-vdW": 2.37, "rev-vdW-DF2": 2.31}, "agreement": "The slab's 4 methods with dispersion agree on the sign, and span 0.07 eV, or 3% of r²SCAN+rVV10's value."}, {"quantity": "reaction energy with all the products on the surface, from the reactants apart", "eV": {"r²SCAN+rVV10": 0.6, "HSE06-D3(BJ)": 0.44, "optB88-vdW": 0.57, "rev-vdW-DF2": 0.56}, "agreement": "The slab's 4 methods with dispersion agree on the sign, and span 0.16 eV, or 27% of r²SCAN+rVV10's value."}, {"quantity": "reaction energy with the by-product in the gas, from the reactants apart", "eV": {"r²SCAN+rVV10": 1.14, "HSE06-D3(BJ)": 1.08, "optB88-vdW": 1.28, "rev-vdW-DF2": 1.02}, "agreement": "The slab's 4 methods with dispersion agree on the sign, and span 0.26 eV, or 23% of r²SCAN+rVV10's value."}, {"quantity": "desorption energy of the by-product, which includes the surface's relaxation afterwards, with no barrier searched for", "eV": {"r²SCAN+rVV10": 0.54, "HSE06-D3(BJ)": 0.64, "optB88-vdW": 0.71, "rev-vdW-DF2": 0.47}, "agreement": "The slab's 4 methods with dispersion agree on the sign, and span 0.24 eV, or 44% of r²SCAN+rVV10's value."}], "notes": ["Where two minima follow each other on the path, the saddle between them wasn't located. They can differ in conformation or in bonding.", "HSE06-D3(BJ)'s values are less sure, since the program warned of the surface before the step, intermediate 1, the saddle, the path's end, the surface after the step, the products together on the surface and the product without its by-product (dispersion reference change)."], "states": [{"state": "the saddle", "is": "a saddle", "energy_eV": 2.37, "lengths_Å": {"Si115–H154": 1.79, "H155–O99": 1.09, "H154–H155": 1.16, "Si115–O99": 1.97}, "angles_deg": {"H155–H154–Si115": 81, "O99–Si115–H154": 68, "H154–H155–O99": 137, "Si115–O99–H155": 74}, "imaginary_wavenumber_per_cm": 624, "bonded_neighbours_Å": {"O99": "H155 1.09, Si115 1.97, Mo57 2.17, Mo17 2.31", "Si115": "H154 1.79, C116 1.87, C120 1.88, C124 1.89, O99 1.97", "H154": "Si115 1.79", "H155": "O99 1.09"}, "bader_charges_e": {"O99": -1.33, "Si115": 2.93, "H154": -0.54, "H155": 0.5}, "gap_eV": {"r²SCAN+rVV10": 1.16, "HSE06-D3(BJ)": 1.81}, "dipole_e_Å": 1.26}, {"state": "the products together on the surface", "bonded_neighbours_Å": {"O99": "H155 0.97, Mo57 2.09, Mo17 2.17", "Si115": "H154 1.50, C120 1.87, C124 1.87, C116 1.87", "H154": "Si115 1.50", "H155": "O99 0.97"}, "bader_charges_e": {"O99": -1.18, "Si115": 2.9, "H154": -0.7, "H155": 0.59}, "gap_eV": {"r²SCAN+rVV10": 2.52, "HSE06-D3(BJ)": 3.55}, "dipole_e_Å": 1.48}, {"state": "the product without its by-product", "bonded_neighbours_Å": {"O99": "H155 0.96, Mo57 2.10, Mo17 2.18", "H155": "O99 0.96"}, "bader_charges_e": {"O99": -1.17, "H155": 0.59}, "gap_eV": {"r²SCAN+rVV10": 2.52, "HSE06-D3(BJ)": 3.55}, "dipole_e_Å": 1.45}]}], "rates": {"about": "Rates are by transition-state theory, from each named method's energies on r²SCAN+rVV10's structures, with a value for each temperature. The spread is the range of the methods' logarithms. rev-vdW-DF2 and optB88-vdW are close kin, so their agreement shows little. Gases are ideal, with their translation, rigid rotation, symmetry number and spin. Calculated vibrations are r²SCAN+rVV10's harmonic ones, of the whole molecule and of the surface's light atoms that it engages. A small imaginary one counts as real, and any under 50 cm⁻¹ is raised to that. Estimated vibrations come from a rule of ours, which turns a gas's rigid motions into soft vibrations and is fitted to calculated ones, so their prefactors are only typical ones. On 919 calculated states, most of them outside that fit, it misses the free energy's thermal part by 12% on average (about 13-fold in a rate at 280 °C), and by far more with bulky ligands, so it's shifted to match a like calculated state where there is one. Every site is taken to cover 0.2 nm², to match the calculated one, to ignore its neighbours and to trap each molecule that strikes it while it's empty. Desorption follows from that by detailed balance. “At once” marks a constant over kT/h, about 10¹³ s⁻¹, where this theory fails and no spread is given. A reaction's rate is how fast an unreacted site is converted for good, if that were its only reaction. A layer's group that leaves as a molecule counts as lost only once it's in the gas. The rate includes the wait for a molecule, so it can't exceed the collisions, and methods that all reach that limit may still differ on the barrier. Tunnelling, other conformers and a weakly bound molecule's free gliding are left out, so the spread isn't the whole error. These are single steps on an ideal face, and not rates of growth.", "celsius": [150, 250, 350, 450], "gas_pressure_Pa": 10, "log10_collisions_with_a_site_per_second": [5.3, 5.2, 5.2, 5.1], "the_whole_molecule": {"vibrations": "calculated", "entropy_of_adsorption_J_per_mol_K_at_250_C_and_1_bar": -89, "desorption": {"log10_rate_constant_per_second": {"r²SCAN+rVV10": ["at once", "at once", "at once", "at once"], "rev-vdW-DF2": ["at once", "at once", "at once", "at once"], "optB88-vdW": ["at once", "at once", "at once", "at once"], "HSE06-D3(BJ)": ["at once", "at once", "at once", "at once"]}}, "log10_share_of_sites_taken_if_it_did_not_react": {"r²SCAN+rVV10": [-9.4, -9.3, -9.2, -9.1], "rev-vdW-DF2": [-9.8, -9.6, -9.4, -9.3], "optB88-vdW": [-9.1, -9.0, -9.0, -8.9], "HSE06-D3(BJ)": [-9.5, -9.3, -9.2, -9.1], "spread": [0.7, 0.6, 0.4, 0.4]}}, "reactions": [{"equation": "C₃H₉OSi* + H₂ → C₃H₁₀OSi + H*", "vibrations": "calculated", "over_its_transition_state_from_the_bound_molecule": {"log10_prefactor_per_second_at_250_C": 11.2, "arrhenius_activation_energy_eV_at_250_C": {"r²SCAN+rVV10": 1.29, "rev-vdW-DF2": 1.21, "optB88-vdW": 1.29, "HSE06-D3(BJ)": 1.01}, "log10_rate_constant_per_second": {"r²SCAN+rVV10": [-4.2, -1.2, 0.8, 2.2], "rev-vdW-DF2": [-3.2, -0.4, 1.5, 2.8], "optB88-vdW": [-4.1, -1.2, 0.8, 2.2], "HSE06-D3(BJ)": [-0.8, 1.5, 3.0, 4.1], "spread": [3.4, 2.7, 2.2, 1.9]}}, "log10_reverse_rate_constant_per_second": {"r²SCAN+rVV10": [6.6, 7.5, 8.1, 8.6], "rev-vdW-DF2": [7.3, 8.1, 8.6, 9.0], "optB88-vdW": [7.0, 7.8, 8.4, 8.8], "HSE06-D3(BJ)": [3.1, 4.7, 5.7, 6.5], "ωB97M-V": [2.9, 4.5, 5.6, 6.4], "spread": [4.4, 3.6, 3.0, 2.6]}, "desorption_of_its_by_product": {"log10_prefactor_per_second_at_250_C": 17.5, "arrhenius_activation_energy_eV_at_250_C": {"r²SCAN+rVV10": 0.56, "optB88-vdW": 0.7, "HSE06-D3(BJ)": 0.6, "ωB97M-V": 0.58}, "log10_rate_constant_per_second": {"r²SCAN+rVV10": [10.9, 12.2, 13.0, "at once"], "rev-vdW-DF2": [12.4, "at once", "at once", "at once"], "optB88-vdW": [9.2, 10.8, 11.9, 12.6], "HSE06-D3(BJ)": [10.3, 11.7, 12.6, "at once"], "ωB97M-V": [10.6, 12.0, 12.9, "at once"], "spread": [3.2, null, null, null]}}, "log10_chance_that_a_colliding_molecule_reacts_before_it_leaves": {"r²SCAN+rVV10": [-18.8, -15.7, -13.5, -12.0], "rev-vdW-DF2": [-18.3, -15.2, -13.2, -11.7], "optB88-vdW": [-18.5, -15.4, -13.3, -11.8], "HSE06-D3(BJ)": [-15.6, -13.0, -11.3, -10.1], "spread": [3.2, 2.7, 2.2, 1.9]}, "log10_rate_per_site_per_second_if_it_were_the_only_reaction": {"r²SCAN+rVV10": [-13.6, -10.5, -8.4, -6.9], "rev-vdW-DF2": [-13.0, -10.0, -8.0, -6.5], "optB88-vdW": [-13.2, -10.2, -8.2, -6.7], "HSE06-D3(BJ)": [-10.3, -7.8, -6.2, -5.0], "spread": [3.3, 2.7, 2.2, 1.9]}}, {"equation": "C₃H₉Si* + H₂ → C₃H₁₀Si + H*", "vibrations": "calculated and estimated", "over_its_transition_state_from_the_bound_molecule": {"log10_prefactor_per_second_at_250_C": 11.2, "log10_rate_constant_per_second": {"r²SCAN+rVV10": [-16.8, -11.5, -7.8, -5.2], "rev-vdW-DF2": [-15.6, -10.4, -7.0, -4.5], "optB88-vdW": [-17.0, -11.6, -8.0, -5.3], "HSE06-D3(BJ)": [-16.6, -11.3, -7.7, -5.1], "spread": [1.4, 1.2, 1.0, 0.8]}}, "log10_rate_per_site_per_second_if_it_were_the_only_reaction": {"r²SCAN+rVV10": [-26.2, -20.7, -17.0, -14.3], "rev-vdW-DF2": [-25.4, -20.0, -16.4, -13.8], "optB88-vdW": [-26.2, -20.7, -16.9, -14.2], "HSE06-D3(BJ)": [-26.1, -20.6, -16.9, -14.2], "spread": [0.8, 0.7, 0.6, 0.5]}}]}, "notes_on_the_results": {"doubts": ["The layer is crowded, in that its weakest molecule gains 0.5 eV less than a lone one in r²SCAN+rVV10. Any one molecule's loss can relieve that, so a fast loss may only thin the layer.", "D3's coefficients for Mo switch near these structures, by a step of about 0.17 eV for each such atom, so HSE06-D3(BJ)'s values are less sure."]}, "run_times": ["r²SCAN+rVV10 relaxation, with the learned potential PET-MAD choosing the steps, 13 runs (140 to 155 atoms): 68 to 380 s each on 16 vCPUs (AMD EPYC, Intel Xeon).", "r²SCAN+rVV10 single point, with a search for lower electronic states, 21 runs (140 to 155 atoms): 167 to 763 s each on 16 vCPUs (AMD EPYC, Intel Xeon).", "r²SCAN+rVV10 relaxation of a molecule in the DFT code, with the learned potential PET-MAD choosing the steps, 3 runs (2 to 15 atoms): 13 to 132 s each on 8 vCPUs (AMD EPYC, Intel Xeon).", "r²SCAN+rVV10 single point of a molecule in the DFT code, with a search for lower electronic states, 3 runs (2 to 15 atoms): 18 to 136 s each on 8 vCPUs (AMD EPYC, Intel Xeon).", "search for the step's paths with the learned potential PET-MAD and D3(BJ), 2 runs (155 atoms): 3,238 to 3,695 s each on 32 vCPUs (AMD EPYC, Intel Xeon).", "r²SCAN+rVV10 search for saddles and their ends in the DFT code, with the learned potential PET-MAD choosing the steps, 2 runs (155 atoms): 1,146 to 3,303 s each on 16 vCPUs (AMD EPYC).", "anneals by molecular dynamics, and relaxations with a learned potential, and not DFT, 2 runs (140 to 141 atoms): 46 to 66 s each on one shared H100.", "rev-vdW-DF2 single point of a molecule in the DFT code, with a search for lower electronic states, 3 runs (2 to 15 atoms): 10 to 71 s each on 8 vCPUs (AMD EPYC, Intel Xeon).", "optB88-vdW single point of a molecule in the DFT code, with a search for lower electronic states, 3 runs (2 to 15 atoms): 10 to 39 s each on 8 vCPUs (AMD EPYC, Intel Xeon).", "HSE06-D3(BJ) single point of a molecule in the DFT code, with a search for lower electronic states, 3 runs (2 to 15 atoms): 9 to 49 s each on 8 vCPUs (AMD EPYC, Intel Xeon).", "ωB97M-V single point of a molecule in the DFT code, with a search for lower electronic states, 3 runs (2 to 15 atoms): 25 to 71 s each on 8 vCPUs (AMD EPYC).", "rev-vdW-DF2 single point, with a search for lower electronic states, 4 runs (141 to 155 atoms): 47 to 202 s each on 16 vCPUs (AMD EPYC, Intel Xeon).", "optB88-vdW single point, with a search for lower electronic states, 4 runs (141 to 155 atoms): 52 to 142 s each on 16 vCPUs (AMD EPYC, Intel Xeon).", "HSE06-D3(BJ) single point, with a search for lower electronic states (153 atoms): 19 s on one H200.", "ωB97M-V single point, with a search for lower electronic states (153 atoms): 61 s on one H200.", "rev-vdW-DF2 single points on 4 structures in the DFT code, with a search for lower electronic states, 2 runs (155 atoms): 292 to 478 s each on 16 vCPUs (AMD EPYC).", "optB88-vdW single points on 4 structures in the DFT code, with a search for lower electronic states, 2 runs (155 atoms): 198 to 373 s each on 16 vCPUs (AMD EPYC, Intel Xeon).", "HSE06-D3(BJ) single points on 4 structures in the DFT code, with a search for lower electronic states (155 atoms): 75 s on one H200.", "ωB97M-V single points on 4 structures in the DFT code, with a search for lower electronic states (155 atoms): 176 s on one H200.", "HSE06-D3(BJ) single point, with a search for lower electronic states (141 atoms): 22 s on one H100.", "ωB97M-V single point, with a search for lower electronic states (141 atoms): 59 s on one H100.", "HSE06-D3(BJ) single points on 4 structures in the DFT code, with a search for lower electronic states (155 atoms): 93 s on one H100.", "r²SCAN+rVV10 force constants by finite differences in the DFT code, 12 runs (140 to 155 atoms): 273 to 2,371 s each on 16 vCPUs (AMD EPYC, Intel Xeon).", "r²SCAN+rVV10 force constants by finite differences in the DFT code, 3 runs (2 to 15 atoms): 25 to 2,166 s each on 8 vCPUs (AMD EPYC, Intel Xeon).", "HSE06-D3(BJ) single point, with a search for lower electronic states, 2 runs (141 to 155 atoms): 407 to 906 s each on 16 vCPUs (AMD EPYC).", "ωB97M-V single point, with a search for lower electronic states, 2 runs (141 to 155 atoms): 1,987 to 3,016 s each on 16 vCPUs (AMD EPYC, Intel Xeon)."]}